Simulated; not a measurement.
{"formula": "Zr6Pd7Al16", "space_group": "Fm-3m", "property": "surface energy and work function", "of": {"face": "(1 0 0)", "termination": "half a plane of Pd, with Zr at 0.77 Å beneath it as cut"}, "method": {"name": "r²SCAN on a slab", "program": "dft", "known_error": "In our r²SCAN tests, work functions were 0.2 eV too low on average and up to 0.7 (37 faces of 16 crystals), and five elements' mean surface energies within 21% of measurement; compounds' are untested."}, "notes": ["The surface stress is rough: in our test on one face of a metal, it went from 0.8 to 1.9 N/m with the mesh and the thickness.", "The cut leaves half of one plane on each side, and a face that ends in a whole plane can have very different values.", "The cut breaks 20.9 Al–Al (2.76 to 2.92 Å), 20.9 Pd–Al (2.52 to 2.71 Å), 10.5 Zr–Al (3.18 Å) and 10.5 Zr–Pd (3.19 Å) bonds per nm², for the two new faces together.", "The slab is bare and stoichiometric. A learned potential (PET-OMat) chose its cut and starting positions, from which r²SCAN relaxed it. A reconstruction may have been missed, and no other thickness was tried."], "structure": {"cell": {"a": 12.369}, "sites": [["Zr", "24e", 0.3126, 0, 0], ["Pd", "4a", 0, 0, 0], ["Pd", "24d", 0, 0.25, 0.25], ["Al", "32f", 0.1203, 0.1203, 0.1203], ["Al", "32f", 0.3334, 0.3334, 0.3334]], "relaxed_in": "r²SCAN", "starting_structure": "a calculated one from the Materials Project", "slab": {"atoms": 58, "thickness_A": 12.4, "surface_cell": {"a": 8.75, "b": 8.75, "gamma": 90.0}}}, "values": {"surface_energy_J_per_m2": 1.86, "work_function_eV": 4.41, "tensile_surface_stress_averaged_over_directions_N_per_m": 1.5, "outer_atoms_move_out_from_slab_middle_A": {"Pd": -0.38}}, "ground_state": {"method": "r²SCAN", "program": "dft", "energy_above_hull_meV_per_atom": 0, "magnetic_order": "none"}, "notes_on_the_results": {"notes": ["Another cut of this face gives 1.92 J/m², as the mean of its two sides."]}, "run_times": {"this_property": ["The learned potential PET-OMat, first guess at the structure, which DFT may not use (29 atoms): 8 s on 4 vCPUs (AMD EPYC).", "The learned potential PET-OMat, screening and relaxations of candidate slabs, 4 runs: from 39 s (at most 112 atoms, 1 face) to 3.0 min (at most 200 atoms, 3 faces) on 16 vCPUs, summing to 6.6 min.", "r²SCAN relaxation in a fixed cell, 2 runs (cell with vacuum): 59 s (58 atoms, 25 k-points, 5 steps) and 2.1 min (87 atoms, 15 k-points, 7 steps) on 16 vCPUs (AMD EPYC).", "r²SCAN single point, 2 runs (cell with vacuum): 4 s (58 atoms, 49 k-points) and 6 s (87 atoms, 35 k-points) on one H100 GPU.", "r²SCAN single point, 3 runs (29 atoms): from 3.7 min (525 k-points) to 4.1 min (490 k-points) on 4 vCPUs (Intel Xeon), summing to 12 min.", "r²SCAN relaxation in a fixed cell, 3 runs (cell with vacuum): from 47 s (58 atoms, 25 k-points, 5 steps) to 2.6 min (87 atoms, 15 k-points, 6 steps) on 16 vCPUs (AMD EPYC), summing to 4.3 min.", "r²SCAN single point, 3 runs (cell with vacuum): from 53 s (58 atoms, 49 k-points) to 2.6 min (87 atoms, 35 k-points) on 16 vCPUs, summing to 4.8 min.", "Together these used 5.8 vCPU-hours and 10 s of an H100.", "These runs were for 5 cuts of its faces together."]}}